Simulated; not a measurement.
{"formula": "YFe(AsO4)2", "space_group": "I-4m2", "property": "relaxed structure and formation energy", "method": {"name": "r²SCAN+U (U = 2.5 eV on Fe)", "program": "dft", "known_error": "On oxides and halides with a U in our tests, it missed measured formation enthalpies by 0.03 eV per atom and volumes by 1% on average. Its competing phases and elements may have used one too. Put on one zero, their energies agreed within 0.13 meV per atom in nine of ten, but about one magnetic run in fifty ended in another state."}, "notes": ["A learned potential took the relaxation's first steps, and DFT finished it. No distortion of lower symmetry was looked for, except any that an order of spins or orbitals brings, so the crystal may be unstable against one.", "The hull is built from a list of measured and predicted phases of these elements, in the same method. Most of those were relaxed by a learned potential and then loosely by DFT, which in a few left the potential's cell as it was.", "The energies of the metals with a U, and of O₂, F₂ and Cl₂, each have a shift that is fitted to measured formation enthalpies.", "A label such as As1 counts that element's sites, in the structure's order.", "Our list of phases has no other structure of this formula, so none was compared.", "Its gap is called direct or indirect in the zone of the magnetic cell, which is twice as large as the crystal's primitive cell and folds its bands.", "In our tests on oxides, the gap in r²SCAN with a U missed measured ones by 0.5 eV on average, and was about as often too wide as too narrow.", "r²SCAN+U can choose the wrong magnetic order, or give one to a crystal that really has none."], "values": {"formation_energy_eV_per_atom": -2.036, "energy_above_hull_meV_per_atom": 95, "band_gap_eV": 2.37, "gap_is_direct": true, "least_direct_gap_eV": 2.37, "density_g_per_cm3": 4.85, "volume_Å3_per_atom": 12.04, "magnetic_order": "antiferromagnetic", "kind_of_order_is_decided_in_this_method": true, "net_moment_μB_per_formula_unit": 0.0, "dimensions_of_bonding": 3, "is_polar": false, "nearest_neighbours_Å": {"As–O": 1.68, "Fe–O": 2.17, "Y–O": 2.24}, "neighbours": {"Y": "8 O (4 at 2.24 and 4 at 2.38 Å)", "Fe": "8 O (4 at 2.17 and 4 at 2.28 Å) [distorted FeO₈ triangular dodecahedron]", "As1": "4 O at 1.70 Å [AsO₄ tetrahedron, angles 100 to 114°]", "As2": "4 O at 1.68 Å [AsO₄ tetrahedron, angles 94 to 118°]", "O1": "1 As at 1.70 Å, 1 Fe at 2.17 Å and 1 Y at 2.38 Å", "O2": "1 As at 1.68 Å, 1 Y at 2.24 Å and 1 Fe at 2.28 Å"}, "shortest_distances_of_other_pairs_Å": {"Y–Fe": 3.76}, "lowest_mixture_of_other_formulas": [{"formula": "YAsO4", "space_group": "I4_1/amd", "share_of_atoms": 0.5, "formation_energy_eV_per_atom": -2.72, "structure_is_from": "the Materials Project"}, {"formula": "FeAsO4", "space_group": "Pbcn", "share_of_atoms": 0.5, "formation_energy_eV_per_atom": -1.542, "structure_is_from": "our own calculations"}], "energy_above_that_mixture_meV_per_atom": 95}, "structure": {"cell": {"a": 6.857, "c": 6.149}, "sites": [["Y", "2a", 0, 0, 0], ["Fe", "2c", 0, 0.5, 0.25], ["As", "2b", 0, 0, 0.5], ["As", "2d", 0, 0.5, 0.75], ["O", "8i", 0.1902, 0, 0.6765], ["O", "8i", 0.3214, 0, 0.0631]], "relaxed_in": "r²SCAN+U (U = 2.5 eV on Fe)", "before_relaxation": {"source": "a calculated one from the Alexandria database", "space_group": "I-4m2", "cell": {"a": 6.971, "c": 6.214}, "sites": [["Y", "2a", 0, 0, 0], ["Fe", "2c", 0, 0.5, 0.25], ["As", "2b", 0, 0, 0.5], ["As", "2d", 0, 0.5, 0.75], ["O", "8i", 0.1893, 0, 0.6796], ["O", "8i", 0.322, 0, 0.0597]]}}, "notes_on_the_results": {"notes": ["Through its 8 O, Y shares edges with 4 Fe and 2 As, and corners with 4 As. Through its 8 O, Fe shares edges with 4 Y and 2 As, and corners with 4 As. Through its 4 O, As1 shares edges with 2 Y, and corners with 4 Fe. Through its 4 O, As2 shares edges with 2 Fe, and corners with 4 Y.", "The formation energy is relative to hcp Y (ferromagnetic in r²SCAN, unlike the real metal; the moments lower that metal by about 40 meV per Y atom), Fe's fitted energy, black As (not its usual form) and O₂'s fitted energy.", "The FeAsO₄ in the mixture lies 3 meV per atom below a measured form, which is in space group P2_1/c (COD 1544550).", "Occupations of the d shells' natural orbitals, out of 1 for each spin, with U = 2.5 eV on Fe: Fe, majority 0.99 × 5 and minority 0.17, 0.16 × 2, 0.14, 0.08."]}, "run_times": {"relaxation_and_ground_state": ["The learned potential PET-OMat, first guess at the structure, which DFT may not use (12 atoms): 8 s on 4 vCPUs (Intel Xeon).", "r²SCAN+U single point, 8 runs (spin-polarised): from 10 s (12 atoms, 4×4×4 k-mesh, light settings) to 35 s (48 atoms, 16 k-points, light settings) on 4 vCPUs (AMD EPYC), summing to 2.8 min.", "r²SCAN+U single point (24 atoms, 128 k-points, spin-polarised): 27 s on 16 vCPUs (AMD EPYC).", "r²SCAN+U relaxation (12 atoms, 4×4×4 k-mesh, spin-polarised, 7 steps): 28 s on 4 vCPUs (AMD EPYC).", "r²SCAN+U single point (12 atoms, 4×4×4 k-mesh, light settings): 9 s on 4 vCPUs (AMD EPYC).", "r²SCAN+U single point with band energies, 2 runs (24 atoms, 128 k-points, spin-polarised): 32 s (bands at 18 k-points) and 54 s (bands at 58 k-points) on 16 vCPUs (AMD EPYC).", "Together these used 44 vCPU-minutes."]}}